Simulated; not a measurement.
{"formula": "RbI", "space_group": "Fm-3m", "property": "the gap in a hybrid whose exact exchange follows the crystal's screening at every distance", "method": {"name": "a range-separated dielectric-dependent hybrid, starting from the crystal as relaxed in r²SCAN+rVV10", "program": "dft", "run_in": "DD-RSH-CAM with spin–orbit coupling", "in_general": "DD-RSH-CAM (Chen et al., 2018, Phys. Rev. Materials 2, 073803) has full exact exchange at short range, and at long range a share 1/ε∞, by r²SCAN. Elements beyond Ni bring spin–orbit coupling, except beside some lanthanides. Zero-point motion is omitted. On 37 semiconductors without O or Cu, at measured cells, its mean error was 0.16 eV, and plain HSE06's 0.22. Many oxides' gaps are 0.5 to 1 eV too wide. The DFT code gives the permittivity, the screening and the levels. Our own scripts fit the range, and find the band edges, taking levels between the k-mesh's points from a like hybrid of shorter range."}, "notes": ["The share at long range is the inverse of the electronic permittivity, which by perturbation theory in r²SCAN is 2.70."], "structure": {"cell": {"a": 7.303}, "sites": [["Rb", "4a", 0, 0, 0], ["I", "4b", 0.5, 0.5, 0.5]], "relaxed_in": "r²SCAN+rVV10", "starting_structure": "a measured one from the Crystallography Open Database"}, "values": {"band_gap_by_DD-RSH-CAM_in_eV": 6.38, "excess_of_the_least_direct_gap_over_the_band_gap_by_DD-RSH-CAM_in_eV": 0, "electronic_permittivity_by_r²SCAN": 2.7, "inverse_range_of_the_screening_in_Å⁻¹": 1.13}, "notes_on_the_results": {"notes": ["The DFT code calculated the crystal as relaxed in r²SCAN+rVV10, with no atom moved, and made its orbitals self-consistent in the dielectric-dependent hybrid DD-RSH-CAM. Here its share of exact exchange falls from 100% at short range to 37.0% at long range, and the rest is PBE's. The share is half way down when two electrons are 0.42 Å apart.", "The inverse range, μ = 1.13 Å⁻¹, is fitted to the screening, as calculated at 410 wavevectors in the random-phase approximation on r²SCAN's bands.", "Band gap in DD-RSH-CAM, with spin–orbit coupling: 6.38 eV, direct, at Γ. Without the coupling the band gap is 6.74 eV."]}, "run_times": {"this_calculation": ["r²SCAN DFPT permittivity and Born charges with their ground state (2 atoms, 5×5×5 k-mesh, 6×6×6 k-mesh for the field's response in a reduced basis): 86 s on 4 vCPUs (Intel Xeon).", "RPA@r²SCAN dielectric matrix at one q-point with its ground state (2 atoms, 2×2×2 k-mesh, 874 empty bands, 150 eV screening cutoff): 22 s on 4 vCPUs (Intel Xeon).", "DD-RSH-CAM single point (2 atoms, 4×4×4 k-mesh): 12 s on 16 vCPUs (Intel Xeon).", "r²SCAN+SOC single point with band energies (2 atoms, 4×4×4 k-mesh, with a search for the band edges over many further k-points): 23 s on 4 vCPUs (Intel Xeon).", "DD-RSH-CAM+SOC single point (2 atoms, 4×4×4 k-mesh): 16 s on 16 vCPUs (Intel Xeon).", "Together these used 16 vCPU-minutes."]}}